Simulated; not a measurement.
{"formula": "Hf6Ge2B", "space_group": "P-62m", "property": "optical response and colour of a metal", "method": {"name": "r²SCAN", "program": "dft", "known_error": "In our tests on 21 metals, its reflectance near 633 nm missed the measured one by 4 percentage points in the median, but by 19 to 28 in copper, TiN and AuAl₂, and in an earlier test by 38 in VN."}, "notes": ["The spectrum is that of independent particles, without local fields or spin–orbit coupling. The free electrons' damping isn't calculated, but taken as 0.1 eV. The transitions between bands are smeared by 0.1 eV, and their lifetimes, which would smooth peaks and dips, are left out.", "A reflectance is a flat surface's at normal incidence, and the colour is that of its mirror reflection in daylight. They and ε are means over polarisations. The film is free-standing and has that mean ε, and the sunlight is AM1.5G. The sphere is far smaller than the wavelength, and a value for a range is a mean over photon energy. The dip is the lowest clear local minimum from 390 to 750 nm, and its place is only rough.", "The lowest plasmon is taken as the first energy at which ε₁ rises through zero with an ε₂ under 2, or under 5 if that zero is sharp. The strongest peak of energy loss can lie far higher. Over 8 eV ε₁ often grazes zero, so the plasmon can be many eV wide, and another zero could have counted. Its energy hasn't been tested against measurement."], "values": {"unscreened_plasma_energy_of_free_electrons_eV": 3.21, "least_unscreened_plasma_energy_over_polarisations_eV": 2.18, "polarisation_of_plasmon_and_onset": "along c", "lowest_plasmon_eV": 18.55, "interband_onset_eV": null, "reflectance_percent": {"450 nm": 50, "550 nm": 57, "633 nm": 56, "650 nm": 55}, "permittivity_at_633_nm": {"ε1": 7.8, "ε2": 28}, "dip_in_reflectance": {"wavelength_nm": 400, "reflectance_percent": 37}, "interband_ε2": {"0.5 eV": 39, "0.75 eV": 26, "1 eV": 20, "1.25 eV": 17, "1.5 eV": 23, "2 eV": 29, "3 eV": 9.4, "5 eV": 8.8}, "colour_CIELAB": {"L*": 80, "a*": -2, "b*": 8, "C*": 8}, "sunlight_absorbed_by_an_opaque_piece_percent": 47, "daylight_through_a_10_nm_film_percent": 19, "width_of_hyperbolic_range_eV": 0.0, "absorption_of_a_small_sphere_in_water_um2_per_um3": {"400 to 700 nm": 15, "700 to 1350 nm": 4.2}, "mean_interband_ε2_from_800_to_2500_nm": 23}, "structure": {"cell": {"a": 7.279, "c": 3.57}, "sites": [["Hf", "3f", 0.2379, 0, 0], ["Hf", "3g", 0.597, 0, 0.5], ["Ge", "2c", "1/3", "2/3", 0], ["B", "1b", 0, 0, 0.5]], "relaxed_in": "r²SCAN", "starting_structure": "a guess, made by putting other elements into another crystal's structure, and relaxing or resizing it with learned potentials"}, "ground_state": {"method": "r²SCAN", "program": "dft", "energy_above_hull_meV_per_atom": 24, "magnetic_order": "none"}, "notes_on_the_results": {"notes": ["The free electrons' plasma energy is 3.21 eV (2.2 across c and 4.6 along c). The plasmon is given for light polarised along c, where the crystal conducts best. That polarisation's ε₁ first rises through zero at 0.96 eV, but with an ε₂ of 9.0 that is too damped to count as a plasmon. The lowest zero that is sharp, or has little loss, is the plasmon at 18.55 eV.", "Up to 8 eV, the mean ε₂ of the transitions between bands has local peaks of 38 at 0.5 eV, 28 at 2.0 eV, 18 at 3.8 eV and 10 at 5.9 eV. For light polarised along c, the ε₂ of the transitions between bands is already over 1 at 0.3 eV, the lowest energy that is looked at, so no onset is given. A clear window, in which it stays under 1 just above the plasmon, is looked for only where the plasmon lies under 5 eV.", "Between 0.5 and 5 eV, a small sphere of it in water absorbs with its most prominent peak at 2.89 eV, where its cross-section for each volume is 28 μm² per μm³ and ε is −0.91 + 9.9i for the polarisation that absorbs most. By 5 eV that cross-section has risen further, to 55. The sphere's plasmon needs ε₁ near −3.5 and a small ε₂.", "From 0.3 eV, the lowest energy that is looked at, to 0.96 eV, ε₁ is negative for one polarisation and positive for another, and that is the widest of several such stretches. But to count as hyperbolic it has to be larger in size than ε₂ in both, and no such range is 0.05 eV wide. Within that stretch it comes nearest at 0.37 eV, where ε is 30 + 49i across c and −116 + 54i along c."]}, "run_times": {"this_property": ["r²SCAN single point with independent-particle optics (9 atoms, 432 k-points, 174 bands, k·p interpolation between the k-points): 3.3 min on 4 vCPUs (Intel Xeon)."]}}